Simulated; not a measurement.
{"formula": "Cd3ZnS4", "space_group": "P-43m", "property": "point defect", "of": {"defect": "Li on Zn's site"}, "method": {"name": "DD-RSH-CAM supercell at one k-point, with the atoms held where r²SCAN left them after a search in PBEsol, and corrected for its size", "program": "VASP 6.6.1, with our DFT code for the band gap and the permittivities, and pydefect 0.10.1 for the correction", "known_error": "Four deep acceptors' levels were 0.4 to 1.2 eV deeper than measured."}, "notes": ["VASP then ran DD-RSH-CAM on four of the defect's structures and on the perfect cell, with the atoms held. Those are the states that were stable in r²SCAN or might become so, and the hybrid hasn't tested any other charge. The valence-band top is the perfect cell's highest level, moved by r²SCAN's step from its k-point to the true top, and the gap of 2.9 eV is DD-RSH-CAM's by our DFT code. DD-RSH-CAM's share of exact exchange falls from 100% at short range to 18% at long range, which is the inverse of the crystal's electronic permittivity, and is half way between at 0.4 Å.", "This Li has no valence electron left to give once the defect's charge is −1, so at +1 the further holes are on the host's atoms. Only the nearest neighbours are listed, so longer bonds may be left out.", "The remaining notes are on the crystal's structure and ground state.", "The gap in r²SCAN is typically 20 to 30% too narrow, by our tests."], "structure": {"cell": {"a": 5.753}, "sites": [["Cd", "3c", 0, 0.5, 0.5], ["Zn", "1a", 0, 0, 0], ["S", "4e", 0.2365, 0.2365, 0.2365]], "relaxed_in": "r²SCAN", "starting_structure": "a calculated one from the Materials Project"}, "values": {"host_band_gap_eV": 2.93, "stable_charges": [1, -1], "transition_levels": [{"charges": "+1/-1", "above_valence_band_eV": 0.72, "below_conduction_band_eV": 2.21}]}, "ground_state": {"method": "r²SCAN", "program": "our DFT code", "energy_above_hull_meV_per_atom": 13, "magnetic_order": "none"}, "notes_on_the_results": {"notes": ["Charges from +3 to −1 were calculated, in a supercell of 48 atoms whose images lie 10.0 Å apart. There, at one mean-value k-point, away from Γ, VASP relaxed 15 defect structures with PBEsol, and then, with r²SCAN, the best at each charge that the defect held. A relaxation stops, often at its first step in the second functional, once it is predicted to gain under 4 meV more in the first or 8 meV in the second, and that gain is counted. One that runs out of steps may have up to 50 meV left. The size correction (after Kumagai and Oba) uses a static permittivity of 9.1.", "As the Fermi level rises through the gap, the defect's charge goes from +1 to −1. (+1/−1) lies 0.72 eV above the valence-band top and 2.21 eV below the conduction-band bottom. It takes more than one electron at once (negative U), and there the charge 0 lies 0.40 eV higher.", "Counting from the valence-band top, the study from r²SCAN's energies, in HSE06's gap of 2.3 eV, has (+1/0) at 0.21 eV; (0/−1) at 0.24 eV. That puts (+1/0) 2.12 eV and (0/−1) 2.09 eV below HSE06's conduction-band bottom. That study's energy at a charge of 0 isn't plain r²SCAN's, whose self-interaction tends to spread a carrier. The trapped hole's energy is taken from its orbital, as calculated in the same structure without that carrier.", "At a charge of −1, it has 4 S at 2.42 to 2.45 Å, where Zn had 4 S at 2.36 Å. At a charge of +1, it has 4 S at 2.31 to 2.42 Å, where Zn had 4 S at 2.36 Å, and lies 0.5 Å off the site, and 2 S atoms have moved 0.9 Å off their sites, and two S have formed a bond of 2.11 Å."]}, "run_times": {"this_property": ["Our DFT code, r²SCAN DFPT permittivity and Born charges with their ground state (8 atoms, 5×5×5 k-mesh, further k-points of its own for the field's response): 42 s on 4 vCPUs (AMD EPYC).", "Our DFT code, RPA@r²SCAN dielectric matrix at one q-point with its ground state (8 atoms, 4 k-points, 794 empty bands, 150 eV screening cutoff): 12 s on 16 vCPUs (AMD EPYC).", "Our DFT code, DD-RSH-CAM single point (8 atoms, 54 k-points): 22 s on 16 vCPUs (AMD EPYC).", "Our DFT code, r²SCAN single point (8 atoms, 54 k-points): 11 s on 4 vCPUs (Intel Xeon).", "Our DFT code, HSE06 single point (8 atoms, 54 k-points): 15 s on 16 vCPUs (AMD EPYC).", "Our DFT code, r²SCAN single point with band energies (8 atoms, 5×5×5 k-mesh, bands at 4 k-points): 6 s on 4 vCPUs (AMD EPYC).", "Our DFT code, r²SCAN DFPT Γ-point phonons, permittivity and Born charges with their ground state (8 atoms, 5×5×5 k-mesh, further k-points of its own for the field's response): 21 s on 16 vCPUs (AMD EPYC).", "pydefect, finite-size charge corrections, 21 runs: 2 to 3 s each on 4 vCPUs, summing to 45 s.", "Its runs, timed or not, include those on the perfect crystal, and the semilocal search for the defect's structures."]}}